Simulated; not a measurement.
{"formula": "Ca6CuSb2", "space_group": "P-62m", "property": "barrier to an atom's migration", "of": {"atom": "Ca", "mechanism": "vacancy", "path": "the easiest"}, "method": {"name": "r²SCAN+rVV10 in a supercell, on paths from nudged elastic bands in the learned potential PET-MAD", "program": "The DFT code, with UPET 0.3.1 and ASE 3.30 for the paths", "known_error": "For vacancies in eight pure metals in our tests, plain r²SCAN missed measured barriers by 0.12 eV on average."}, "notes": ["The barrier is the least energy, above the lowest form of one isolated vacancy, at which the hops that were found join into an endless path. The energy to make the vacancy, its binding to other defects, and zero-point motion are left out.", "The supercell has 54 atoms and repeats every 12.3 Å, with the crystal's lattice held. The vacancy is neutral, since the crystal is a metal.", "The potential's own figures and the size corrections come from structures that the learned potential PET-MAD relaxed and DFT didn't. The potential was trained on r²SCAN.", "Each energy has its own size correction, for the strain between the defect and its periodic copies, which the potential finds in a cell of 324 atoms.", "An element's sites are numbered in the order in which the structure lists them.", "The search follows a limited number of forms and hops, and can miss a lower path.", "Fixed settings of the search for hops, unless a run says otherwise: BFGS relaxes the defect's forms to 0.015 eV/Å or for 150 steps, whichever comes first. Each hop is first relaxed halfway along, in up to 5 of the roomiest ways past the atoms in between. Only hops that may bear on a barrier, and a few more, get a band, by one of those ways. Another way gets one only if its middle lies below that band's top, so a lower way can be missed. A band starts with 5 to 9 images between its ends, and has springs of 1 eV/Å² and the improved tangent. FIRE moves it to 0.3 eV/Å or for 25 steps, and then, with its top image climbing and looser limits for the others, to 0.04 eV/Å or for 80 steps. A band that passes a resting place is split there. A top image that hasn't settled is then moved on its own, by BFGS. A hop is given up if its ends relax to other places, if over 0.12 eV/Å is left on its top image, or if an atom jumps over 2.2 Å between images. In a larger cell BFGS relaxes each form and saddle to 0.01 eV/Å or for 110 steps, with a saddle kept from moving along its unstable mode, or along its band if none is found. It counts as lost there if its fastest atom's distance to one of its 4 nearest neighbours changes by over 0.3 Å. Any band still running 120 minutes into the search is stopped, and so is any relaxation at 180 minutes.", "Fixed settings of the denser bands in PET-MAD: up to 12 hops that still have no saddle, and may decide the easiest path or the barrier that was asked for, get such bands from two starts, and keep the lower. Those have 7 to 35 images between their ends, whatever number the run has set, and springs of 5 eV/Å². FIRE moves them whole for up to 250 steps, and only then do their top images climb, by BFGS. They are given up 220 minutes into the search, and in this potential the search's other two limits on time are 180 minutes longer than usual.", "Fixed settings of DFT's correction of a hop: it takes up to 10 quasi-Newton steps, which start from the potential's force constants and move no atom over 0.2 Å. They end once the next is predicted to change the energy by under 0.02 eV, or 0.06 after the last that is allowed, and that change is added. A saddle whose first forces reach 0.15 eV/Å (rms) is also tested by a step off it, if any step is left.", "The values leave out spin–orbit coupling."], "caution": "Some of these results are doubtful; see the notes after them.", "structure": {"cell": {"a": 8.281, "c": 4.541}, "sites": [["Ca", "3f", 0.4116, 0, 0], ["Ca", "3g", 0.7536, 0, 0.5], ["Cu", "1a", 0, 0, 0], ["Sb", "2d", "1/3", "2/3", 0.5]], "relaxed_in": "r²SCAN+rVV10", "starting_structure": "a calculated one from the Alexandria database"}, "values": {"barrier_eV": 0.34, "path_crosses_the_crystal": "along c", "hops_calculated_in_DFT": [{"between": "Ca2 and Ca1", "length_Å": 3.63, "direction": "in the ac plane", "saddle_above_the_lowest_form_eV": 0.34}], "neighbours_of_the_moving_atom": {"at_the_limiting_saddle": "1 Cu at 3.07 Å and 2 Sb at 3.07 Å", "nearest_other_atom_there": "Ca at 3.56 Å", "nearest_Cu_there_had_they_not_moved": "3.17 Å", "nearest_Cu_when_it_is_on_its_lattice_site": "1 at 3.41 Å"}, "size_correction_in_the_barrier_eV": -0.01, "by_the_learned_potential_alone": {"barrier_eV": 0.48, "energies_along_the_limiting_hop_without_size_correction_eV": [0.0, 0.11, 0.33, 0.48, 0.4, 0.26, 0.17], "limiting_hop_bows_by_Å": 0.3}}, "ground_state": {"method": "r²SCAN+rVV10", "program": "dft", "energy_above_hull_meV_per_atom": 48, "magnetic_order": "none"}, "notes_on_the_results": {"notes": ["As the potential relaxes it, without DFT, the vacancy is lowest at Ca2. It is 0.15 eV higher at Ca1.", "For the vacancy, DFT's energy is that of a structure which the potential relaxed and DFT didn't, since DFT's forces on it were already small. Only hops between Ca's own sites were tried, though in an alloy a path through another element's may be lower.", "On the potential's vacancy and saddle, r²SCAN+rVV10 found forces of 0.05 eV/Å (rms). Relaxing the saddle in r²SCAN+rVV10 moved atoms by up to 0.06 Å. That took 1 step for the saddle.", "Of 6 candidate hops, the potential has a finished band for 3. With no correction for the cell's size, it has the limiting hop's top at 0.48 eV. The lowest hops that this calculation left to the potential are one from Ca2 to Ca2, of 3.53 Å along ⟨1 −1 0⟩, with its top at 0.38 eV; one from Ca2 to Ca1, of 3.74 Å, at 0.69 eV. Those with no finished band include one from Ca1 to Ca1, of 4.33 Å along ⟨2 −1 0⟩, whose roughly relaxed middle lies at 1.55 eV.", "Joining hops into one network in all three directions takes 0.64 eV, by a calculation that rests partly on structures which only the potential relaxed.", "In the supercell the potential has 0.48 eV for the saddle that limits its own easiest path, and on the same structures, with no atom moved, a second potential, PET-OMat, has 0.45 eV."]}, "run_times": {"this_property": ["The learned potential PET-MAD, relaxations and nudged elastic bands for a vacancy's hops, then single points of the smaller cell in PET-OMat (53 atoms, at least 3 paths, minima and saddles relaxed again with 323 atoms): 2.0 min on 16 vCPUs (AMD EPYC).", "The learned potential PET-MAD, finite-difference Hessian to precondition DFT's steps, 2 runs (53 atoms): 26 s each on 4 vCPUs (Intel Xeon).", "r²SCAN+rVV10 single point, 3 runs (53 atoms, 50 k-points): 49 to 86 s each on 16 vCPUs, summing to 3.2 min.", "Together these used 88 vCPU-minutes."]}}